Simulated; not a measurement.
{"formula": "KNa3Pa2S6", "space_group": "C2/m", "property": "effective masses", "method": {"name": "r²SCAN without spin–orbit coupling or phonons, as the bare bands' conductivity masses, averaged over each edge's carriers at 300 K", "program": "The DFT code and BoltzTraP2 26.3.1"}, "notes": ["A carrier's mass is the harmonic mean over directions.", "The distance to the next band is the least at one k-point, among the states within 0.1 eV of the edge.", "The masses are averaged over magnetic domains.", "The moments are held in their order, which a real crystal may have lost at 300 K. Another order, even of nearly the same energy, can halve or double a heavy mass.", "Values are capped at 50 mₑ. A heavier mass is only rough, and the interpolation's noise can make it far too light.", "In reality an actinide's 5f bands are much changed by spin–orbit coupling and by correlation, which are left out, so the figures for any edge that is made of them are only a rough guide.", "The remaining notes are on the crystal's structure and ground state.", "Few compounds of Pa have been made, so a missing competing phase is likelier than usual.", "A partly filled 5f shell has several states in r²SCAN, and a calculation can end in one that is up to 0.1 eV per atom above the lowest, with another gap and another ranking of the magnetic orders.", "r²SCAN puts the filled 5f levels of protactinium too high and the empty ones too low, so the real gap may be much wider than r²SCAN's.", "With spin–orbit coupling a gap in r²SCAN is usually too narrow, so it needn't be nearer the real one than the gap without.", "r²SCAN can choose the wrong magnetic order, or give one to a crystal that really has none."], "caution": "Some of these results are doubtful; see the notes after them.", "values": {"electron_mass_mₑ": 7.5, "electron_masses_by_direction_mₑ": {"along b": 4.6, "along c": 5.7, "normal to the bc plane": "over 50"}, "electron_density_of_states_mass_mₑ": 5.8, "effective_density_of_conduction_states_at_300_K_per_cm3": 3.5e+20, "distance_to_the_next_conduction_band_of_its_spin_eV": 0.06, "hole_mass_mₑ": "over 50", "hole_masses_by_direction_mₑ": {"at 21° from the normal to the ab plane": "over 50", "along b": "over 50", "at 2° from [10−1]": "over 50"}, "hole_density_of_states_mass_mₑ": 21, "effective_density_of_valence_states_at_300_K_per_cm3": 2.4e+21, "distance_to_the_next_valence_band_of_its_spin_eV": 0.07}, "structure": {"cell": {"a": 17.642, "b": 4.129, "c": 8.397, "beta": 101.39}, "sites": [["K", "2a", 0, 0, 0], ["Na", "2c", 0, 0, 0.5], ["Na", "4i", 0.3434, 0, 0.1694], ["Pa", "4i", 0.3372, 0, 0.6706], ["S", "4i", 0.1733, 0, 0.5643], ["S", "4i", 0.1779, 0, 0.1198], ["S", "4i", 0.4868, 0, 0.7246]], "relaxed_in": "r²SCAN", "starting_structure": "a calculated one from the Alexandria database"}, "ground_state": {"method": "r²SCAN", "program": "dft", "energy_above_hull_meV_per_atom": 67, "magnetic_order": "antiferromagnetic"}, "notes_on_the_results": {"notes": ["Electrons: 4.59 mₑ along b, 5.69 along c and 130 normal to the bc plane, with a harmonic mean of 7.48. Their density-of-states mass, with all bands and valleys, is 5.78 mₑ. At the edge's own wavevector, the next band of its spin lies 0.13 eV higher. Among the states within 0.1 eV of the edge, that vertical distance falls to about 0.06 eV.", "Holes: 250 mₑ at 21° from the normal to the ab plane, 400 along b and 910 at 2° from [10−1], with a harmonic mean of 390. Their density-of-states mass, with all bands and valleys, is 20.9 mₑ. At the edge's own wavevector, the next band of its spin lies 0.09 eV lower. Among the states within 0.1 eV of the edge, that vertical distance falls to about 0.07 eV.", "The gap of these bands, 0.64 eV, is well under HSE06's, 2.04, so their edges may be other states than the real ones, or have other shapes.", "The magnetic cell is twice as large as the crystal's primitive cell. That folds the bands, so the next band can be the same one, brought from another wavevector.", "The remaining notes are on the crystal's structure and ground state.", "The ground state's moments on protactinium are the spins alone, without the orbital moments that spin–orbit coupling brings. The real moments on protactinium, and their order, may be quite different, or they may vanish."], "on_the_method": {"known_error": "We have no test on magnets or on bands as narrow as its electrons' and holes', whose masses depend strongly on the functional, and whose real carriers often hop as small polarons."}}, "run_times": {"this_property": ["r²SCAN single point with band energies, 4 runs (24 atoms, 75 k-points, spin-polarised): from 59 s (bands at 275 k-points) to 5.2 min (bands at 320 k-points) on 16 vCPUs, summing to 12 min.", "BoltzTraP2, band interpolation and Boltzmann transport (24 atoms, 18 bands, 285 irreducible k-points): 4 s on 4 vCPUs (AMD EPYC).", "Together these used 3.3 vCPU-hours."]}}